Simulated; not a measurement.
{"formula": "Ir2ZrIn", "space_group": "I4/mmm", "property": "relaxed structure and formation energy", "method": {"name": "r²SCAN", "program": "our DFT code", "known_error": "On alloys and other crystals with few anions or none in our tests, it missed measured formation enthalpies by 0.05 eV per atom and volumes by 1.5% on average. Its competing phases and elements may have used any of our builds. Put on one zero, their energies agreed within 0.13 meV per atom in nine of ten, but about one magnetic run in fifty ended in another state."}, "notes": ["A learned potential took the relaxation's first steps, and DFT finished it. No distortion of lower symmetry was looked for, except any that an order of spins or orbitals brings, so the crystal may be unstable against one.", "The values with spin–orbit coupling rest on a further run, with no atom moved. All the others leave it out. In our tests on six compounds, our DFT code and VASP differed by 0.01 eV per atom on average in the coupling's effect on the formation energy.", "The hull is built from a list of measured and predicted phases of these elements, in the same method. Most of those were relaxed by a learned potential and then loosely by DFT, which in a few left the potential's cell as it was.", "In our tests the cohesive energies of 22 transition metals missed by 0.4 eV per atom on average, and a compound carries its elements' errors in proportion.", "The states at the Fermi level are averaged over about 0.1 eV.", "The formation energy is relative to fcc Ir, ω-Zr (lower in r²SCAN than its usual form) and tetragonal In."], "structure": {"cell": {"a": 4.329, "c": 7.295}, "sites": [["Ir", "4d", 0, 0.5, 0.25], ["Zr", "2a", 0, 0, 0], ["In", "2b", 0, 0, 0.5]], "relaxed_in": "r²SCAN", "before_relaxation": {"source": "a calculated one from the Alexandria database", "space_group": "Fm-3m", "cell": {"a": 6.559}, "sites": [["Ir", "8c", 0.25, 0.25, 0.25], ["Zr", "4a", 0, 0, 0], ["In", "4b", 0.5, 0.5, 0.5]]}}, "values": {"formation_energy_eV_per_atom": -0.73, "energy_above_hull_meV_per_atom": 0, "cohesive_energy_eV_per_atom": 6.31, "band_gap_eV": 0.0, "states_at_fermi_level_per_eV_per_atom": 0.23, "unenhanced_sommerfeld_coefficient_mJ_per_K2_per_mol_of_atoms": 0.55, "density_g_per_cm3": 14.35, "volume_Å3_per_atom": 17.09, "magnetic_order": "none", "formation_energy_with_spin_orbit_eV_per_atom": -0.707, "band_gap_with_spin_orbit_eV": 0.0, "states_at_fermi_level_with_spin_orbit_per_eV_per_atom": 0.24, "dimensions_of_bonding": 3, "is_polar": false, "nearest_neighbours_Å": {"Ir–In": 2.83, "Ir–Zr": 2.83}, "neighbours": {"Ir": "4 Zr at 2.83 Å, 4 In at 2.83 Å and 4 Ir at 3.06 Å [cuboctahedron]", "Zr": "8 Ir at 2.83 Å and 4 In at 3.06 Å [cuboctahedron]", "In": "8 Ir at 2.83 Å and 4 Zr at 3.06 Å [cuboctahedron]"}, "lowest_mixture_of_other_formulas": [{"formula": "Zr2Ir3In2", "space_group": "R-3m", "share_of_atoms": 0.636, "formation_energy_eV_per_atom": -0.73, "structure_is_from": "Alexandria"}, {"formula": "ZrIr3", "space_group": "Pm-3m", "share_of_atoms": 0.273, "formation_energy_eV_per_atom": -0.802, "structure_is_from": "the Materials Project"}, {"formula": "IrIn3", "space_group": "Pnma", "share_of_atoms": 0.091, "formation_energy_eV_per_atom": -0.269, "structure_is_from": "the Materials Project"}], "energy_above_that_mixture_meV_per_atom": -22}, "notes_on_the_results": {"notes": ["The crystal's relaxation began in space group Fm-3m with 4 atoms in the primitive cell, and didn't keep that symmetry.", "Learned potentials relaxed some other structures of this formula and put them higher, and DFT didn't calculate them. The nearest is in space group Fm-3m, and is estimated to lie about 70 meV per atom higher.", "The relaxed crystal is itself among the listed phases, one from OQMD.", "No lower state came from starting with parallel spins."]}, "run_times": {"relaxation_and_ground_state": ["The learned potential PET-MAD, first guess at the structure, which DFT may not use (4 atoms): 12 s on 4 vCPUs (AMD EPYC).", "Our DFT code, r²SCAN single point, 6 runs: from 5 s (4 atoms, 8×8×8 k-mesh, light settings) to 37 s (16 atoms, 128 k-points, spin-polarised, light settings) on 4 vCPUs (Intel Xeon), summing to 94 s.", "Our DFT code, r²SCAN relaxation, 4 runs (4 steps): from 10 s (4 atoms, 8×8×8 k-mesh) to 24 s (4 atoms, 15×15×15 k-mesh) on 4 vCPUs (Intel Xeon), summing to 67 s.", "Our DFT code, r²SCAN relaxation, 3 runs (spin-polarised): from 6 s (4 atoms, 15×15×15 k-mesh, 4 steps) to 20 s (8 atoms, 256 k-points, 8 steps) on 16 vCPUs, summing to 42 s.", "Our DFT code, r²SCAN single point, 3 runs (spin-polarised, light settings): from 24 s (4 atoms, 8×8×8 k-mesh) to 38 s (8 atoms, 256 k-points) on 4 vCPUs (Intel Xeon), summing to 95 s.", "Our DFT code, r²SCAN single point (8 atoms, 640 k-points, spin-polarised): 30 s on 16 vCPUs (Intel Xeon).", "Our DFT code, r²SCAN relaxation, 5 runs: from 14 s (4 atoms, 8×8×8 k-mesh, 4 steps) to 2.5 min (8 atoms, 256 k-points, spin-polarised, 10 steps) on 16 vCPUs, summing to 5.8 min.", "Our DFT code, r²SCAN single point, 5 runs: from 4 s (4 atoms, 8×8×8 k-mesh, light settings) to 21 s (8 atoms, 640 k-points) on 4 vCPUs (Intel Xeon), summing to 63 s.", "Our DFT code, r²SCAN relaxation, 3 runs: from 14 s (4 atoms, 600 k-points, 4 steps) to 31 s (8 atoms, 640 k-points, 4 steps) on 4 vCPUs (Intel Xeon), summing to 69 s.", "Our DFT code, r²SCAN single point with band energies (4 atoms, 9×9×9 k-mesh, bands at 307 k-points): 26 s on 4 vCPUs (Intel Xeon).", "Our DFT code, r²SCAN single point with density of states (4 atoms, 2,025 k-points): 22 s on 4 vCPUs (Intel Xeon).", "Our DFT code, r²SCAN+SOC single point with density of states (4 atoms, 2,025 k-points): 88 s on 4 vCPUs (Intel Xeon).", "Together these used 2.5 vCPU-hours."]}}